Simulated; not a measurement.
{"formula": "LiNdGe", "space_group": "P-62m", "property": "orbital make-up of the electronic states", "method": {"name": "r²SCAN, with Löwdin's projections of the states", "program": "our DFT code", "known_error": "In our tests on 61 crystals, our DFT code and VASP agreed within 0.05 eV on a centre and 1 point on a share nine times in ten, but another choice of orbitals often changes a share by 10 to 60% of itself, and typically moves a centre by 0.1 eV, or by 0.3 for an early metal's d and 0.7 for a metal's p."}, "notes": ["Our DFT code projects the states on free atoms' orbitals, made orthogonal by Löwdin's method, and our own script averages over energy, so counts and shares are approximate.", "A shell's centre is the mean energy of the middle 80% of its filled states, over all its element's atoms, and its marks are the means around their 10% and 90% points. Its count includes its share of the bonds, so a formally empty shell has one too.", "Energies are from the Fermi level, and states are counted down to −17 eV. A shell may have gaps between its marks, so its centre is a mean and needn't be a level. Weight in a distant band can pull a mark far out, and the centre too.", "Densities of states are of both spins, and are converged to about 5%, except beside narrow peaks and in dips. Those at the Fermi level are averaged over about 0.1 eV, so beside a steep edge they take in its tail.", "The rest of the states lies in shells that aren't named, such as most elements' outer s, or in no orbital, as between the atoms. Most metals' empty p shells aren't projected on, so their neighbours' counts and shares take in part of that weight.", "The d shell of Nd is wide enough to take in part of the neighbours' states, so its weight in the filled states and at the Fermi level can be too high.", "The remaining notes are on the crystal's structure and ground state.", "Nd is calculated as trivalent, with its 4f electrons held in the core, so their moment and levels are left out. Its PAW file is pslibrary's, regenerated with an added f projector that was set by agreement with VASP."], "caution": "The crystal's structure or ground state is in some doubt; see the notes after the results.", "values": {"filled_shells": {"Nd 5d": {"electrons_per_atom": 2.1, "centre_eV": -1.74, "lower_mark_eV": -5.9, "upper_mark_eV": -0.6}, "Ge 4s": {"electrons_per_atom": 1.4, "centre_eV": -7.72, "lower_mark_eV": -8.1, "upper_mark_eV": -6.9}, "Ge 4p": {"electrons_per_atom": 3.4, "centre_eV": -1.45, "lower_mark_eV": -2.7, "upper_mark_eV": -0.6}}, "states_at_the_fermi_level_per_eV_per_atom": 0.025, "mean_states_per_eV_per_atom_in_ranges_from_the_fermi_level": {"−1.5 to 0 eV": 0.74, "−0.3 to 0 eV": 0.16, "0 to 0.3 eV": 0.031, "0 to 1.5 eV": 0.41}, "shares_at_the_fermi_level_percent": {"Ge 4p": 55, "Nd 5d": 38, "the rest": 6}, "states_at_the_fermi_level_per_eV_per_atom_of_its_element": {"Nd 5d": 0.029, "Ge 4s": 0.0, "Ge 4p": 0.041}}, "structure": {"cell": {"a": 7.316, "c": 4.353}, "sites": [["Li", "3f", 0.2326, 0, 0], ["Nd", "3g", 0.5822, 0, 0.5], ["Ge", "1b", 0, 0, 0.5], ["Ge", "2c", "1/3", "2/3", 0]], "relaxed_in": "r²SCAN", "starting_structure": "a calculated one from the Materials Project"}, "ground_state": {"method": "r²SCAN", "program": "our DFT code", "energy_above_hull_meV_per_atom": 0, "magnetic_order_without_4f_moments": "none"}, "notes_on_the_results": {"notes": ["Within 1.5 eV of the Fermi level the density of states, per eV and atom and averaged over about 0.1 eV, is highest (1.12) at −1.25 eV. It stays above half of that from −1.78 to −0.58 eV, which reaches beyond those 1.5 eV. Within 1.5 eV of the Fermi level it is lowest (0.015) at +0.05 eV.", "The remaining notes are on the crystal's structure and ground state.", "The ground state's bands, in r²SCAN, touch or overlap only slightly, and that functional can close a real gap."]}, "run_times": {"this_property": ["Our DFT code, r²SCAN single point with density of states (9 atoms, 288 k-points, 1,815-point k-mesh for the density of states): 21 s on 16 vCPUs (AMD EPYC)."]}}